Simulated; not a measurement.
{"formula": "BaAlF6", "space_group": "R-3m", "property": "magnetic ordering temperature, exchange couplings and magnons", "method": {"name": "r²SCAN linear response, with a classical Monte Carlo", "program": "The DFT code and UppASD 6.0.2"}, "notes": ["These values belong to the calculated collinear order, which may well not be the real one, and another order would have others.", "The spins are turned slightly, with all the electrons free to relax, and the energy is mapped on E = −Σ J e·e over pairs of unit vectors, so a positive J favours parallel spins.", "The Curie–Weiss temperature is much rougher than an ordering temperature, and can have the wrong sign where couplings compete.", "A coupling's neighbours are the number of such pairs that an atom of its first site has, on average.", "The remaining notes are on the crystal's structure and ground state.", "Without a U, r²SCAN can turn an insulating oxide or halide with moments into a metal.", "r²SCAN can give a metal moments that are too large, or that the real one lacks, and can choose the wrong order."], "caution": "Some of these results are doubtful; see the notes after them.", "values": {"curie_temperature_K": 95, "mean_field_temperature_K": 171, "curie_weiss_temperature_K": 171, "model_keeps_the_order": true, "magnon_bandwidth_meV": 905, "spin_wave_stiffness_meV_Å2": 312, "exchange_stiffness_pJ_per_m": 1.2, "mean_spins_with_what_they_induce_μB": {"F": 0.17}, "chief_couplings": [{"pair": "F–F", "distance_Å": 2.49, "neighbours": 2, "J_meV": 10.9}, {"pair": "F–F", "distance_Å": 2.6, "neighbours": 2, "J_meV": 2.6}, {"pair": "F–F", "distance_Å": 2.76, "neighbours": 2, "J_meV": 9.5}, {"pair": "F–F", "distance_Å": 2.92, "neighbours": 1, "J_meV": -0.2}, {"pair": "F–F", "distance_Å": 3.37, "neighbours": 4, "J_meV": -0.24}, {"pair": "F–F", "distance_Å": 3.59, "neighbours": 1, "J_meV": 3.2}, {"pair": "F–F", "distance_Å": 3.71, "neighbours": 2, "J_meV": -1.9}, {"pair": "F–F", "distance_Å": 5.06, "neighbours": 4, "J_meV": 0.8}]}, "structure": {"cell": {"a": 7.244, "c": 7.151}, "sites": [["Ba", "3a", 0, 0, 0], ["Al", "3b", 0, 0, 0.5], ["F", "18h", 0.1144, 0.8856, 0.6513]], "relaxed_in": "r²SCAN", "starting_structure": "a calculated one from the Alexandria database"}, "ground_state": {"method": "r²SCAN", "program": "dft", "energy_above_hull_meV_per_atom": 81, "magnetic_order": "ferromagnetic", "kind_of_order_is_decided_in_this_method": false}, "notes_on_the_results": {"notes": ["No d or f shell in it has a moment of over 0.25 μB, so the model takes the atoms with the largest moments for its spins. Such moments needn't act as rigid spins, so its temperatures may be far off.", "An oxide or a halide without a gap is often a false metal, whose couplings can be far from the real crystal's.", "In this calculation it is a metal.", "All of one atom's couplings add up to: F +44.3 meV. The model fades them out between 12 and 24 Å, and each sum is of the faded ones, though the chief couplings are given whole.", "In the model this order is stable against every small turn, so no spiral, canting or other order lies lower.", "Moments this small change their size as they turn, which the model leaves out, so the temperatures may be wrong by a factor of two or more.", "The magnons are from linear spin-wave theory without anisotropy. Their stiffness is the geometric mean of three principal values that run from 110 to 520 meV Å². The higher magnons would be broadened by the electrons' spin flips. The model holds these small moments at a fixed size, so its magnons may be far off.", "The response is on a k-mesh of 1,000 points, with a smearing of 0.1 eV. The DFT code warned that this smearing is too wide for a gap on that mesh, so the couplings may be far from those at 0 K.", "A metal's distant couplings converge slowly. In our test on 142 metals of up to 16 atoms, by the force theorem, a k-mesh 1.5 times as fine, with the couplings faded out by 36 Å, changed the mean-field temperature by a median 1%. It changed those stiffnesses and magnon speeds that we would give as values by a median 3%, and one in ten by over 14%, and it reversed the order's stability against small turns in 9 of the metals.", "The remaining notes are on the crystal's structure and ground state.", "The magnetic order is undecided, since the lowest states are too close to rank with confidence."]}, "run_times": {"this_property": ["r²SCAN single point (8 atoms, 175 k-points, spin-polarised, light settings): 7 s on 4 vCPUs (AMD EPYC).", "r²SCAN single point with exchange couplings (8 atoms, 10×10×10 k-mesh, spin-polarised): 17 min on 4 vCPUs (Intel Xeon).", "UppASD, classical Heisenberg Monte Carlo temperature scan with the model's ground state and spin waves (6 spins and 9,633 couplings per cell, supercells of some thousands of spins): 6.8 min on 2 vCPUs (AMD EPYC).", "Together these used 82 vCPU-minutes."]}}